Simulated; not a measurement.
{"property": "hyperfine couplings of a paramagnetic defect, as ESR and ENDOR would see them", "host": "rutile TiO₂", "formula": "TiO2", "defect": "Mn on a site of Ti", "symbol": "Mn_Ti", "charge": 1, "spin_S": "2", "method": "Every coupling is calculated by DFT, and not measured, in the plane-wave PAW program VASP 6.6.1 (a patched build), with the tensors as in Szász, Hornos, Marsman and Gali (Phys. Rev. B 88, 075202). Each is under its method's name: the screened hybrid HSE06; DD-PBE0, an unscreened hybrid with a share of 1/ε∞ = 0.143 of exact exchange (with ε∞ from r²SCAN in our DFT code); the meta-GGA r²SCAN; or the GGA PBEsol. With less exact exchange a trapped carrier tends to spread further. The cell has 144 sites, on r²SCAN's lattice from our DFT code, with the Γ point alone, a cutoff of 400 eV and the PAW files Mn_pv, O and Ti_sv. The starting structure and the spin came from an earlier search over sites, shapes and spins, in r²SCAN and HSE06 in our DFT code. HSE06 relaxed it at that spin, aiming at forces under 0.05 eV/Å. Each method was then made self-consistent at that one structure and spin, from HSE06's orbitals. The contact term includes VASP's perturbative term for the core's polarisation at Mn, O and Ti, which VASP finds with a GGA's potential in every method. No zero-field splitting is given, since this method can't give one for spins on heavier atoms or on separate anions. The calculation is scalar-relativistic, with no spin–orbit coupling, and so has no g shift and no orbital term. It has no vibrations either. Nuclear spins, moments and abundances are from EasySpin's table, after Stone (IAEA INDC(NDS)-0658 and 0650).", "lab_check": "For transition-metal guests' own nuclei, the method missed its check against 28 measured couplings: HSE06's median error in a coupling's size was 39%, with 8 within 30%. DD-PBE0's was 39%, r²SCAN's 51% and PBEsol's 48%. Even the 16 d³ and d⁵ ions of V to Fe, which have little orbital moment, were all too small in size in HSE06, by 30 to 57%. The 5 d⁷ and d⁸ ions of Co, Ni and Cu, whose orbital term is left out, were all too large, by 15 to 216%. For nuclei other than transition-metal guests' own, the method passed its check against 73 measured couplings of 45 centres: HSE06's median error in a coupling's size was 7%, with 65 within 30%. DD-PBE0's was 7%, r²SCAN's 10% and PBEsol's 19%. HSE06's median error in 16 measured quadrupole couplings' sizes was 8%, and 58 of 71 centres had the point group of their source's model. Signs weren't checked, and many of the measured values were read from abstracts or from others' tables. Another 8 measured centres have no finished calculation.", "known_error": "In tests in HSE06 on a few centres, the largest coupling of the atom with the most spin changed by up to 7% in a cell twice as large (5 centres, in SiC, AlN, Si₃N₄ and HfO₂), by up to 3% with a higher cutoff and finer grids (9 centres), and by under 1% when relaxed further (10). In the first two of those tests, weaker couplings changed by up to 11% and 6%. All of those were at the Γ point. For five more centres in smaller cells of InGaZnO₄, In₂O₃ and ZnO, three of them at a mean-value point, the higher cutoff and finer grids changed none by over 4%. In narrower gaps the spin reaches further, and the errors are larger: for Se⁺ in Si, in PBEsol, 512 sites on a mesh changed the nearest Si's coupling by about 20%, and a weaker one by over a factor of two. Each PAW file was tested on a few small radicals or free ions, against all-electron X2C in PySCF in the same functional, with the coupling's operator by our own code. Each isotope below has VASP's error in a for the worst test with s-like spin, and for the worst with pure p or d spin, whose a comes from polarisation alone, where there was such a test. Those errors are percentages of the all-electron HSE06 value, and a positive one lies on the side away from zero. With p or d spin, much of r²SCAN's and PBEsol's difference from HSE06 in a is this error in the core's treatment, so b and the atoms' spins compare the functionals more fairly. The field gradients weren't tested in that way. Quadrupole couplings of B, Zn, Ga, Ge and In may be somewhat off. Searching 47 defects again, with three times the random moves, found a state that was over 0.1 eV lower at 5 of their 154 stable charges (3%), all in oxides.", "definitions": "Couplings are for H = S·A·I, with the state's whole spin S, and include the sign of the isotope's magnetic moment. The isotropic part a is the contact term. The axial part b is half of the dipolar principal value of largest size, so an axial tensor has a + 2b along its axis and a − b across it. At g = 2, 28.0 MHz splits a line by 1 mT. Vzz is the electric field gradient's principal value of largest size, and η is |Vxx − Vyy|/|Vzz|. In the methods other than HSE06, b and Vzz are from the principal values whose axes lie nearest to HSE06's. An atom's spin is the net spin, in electrons, of all the space that is nearer to it than to any other atom, so a vacancy's is shared among its neighbours. The parts by angular momentum are those within its PAW sphere, which misses much of a diffuse orbital and can take in some of a neighbour's. Places are in Å from the defect's middle. They and the axes are in the Cartesian frame of the primitive cell below. A small v is a vacancy.", "notes": ["The search met a lower state, at this charge or another, in which the host had rearranged further or another defect had formed. That state wasn't taken as a start.", "Spin lies in the d shell of Mn. Except in high-spin d⁵ and octahedral d³, the missing orbital term can change its couplings by up to a factor of three, or even their sign."], "structure_in_HSE06": {"in_words": "One Mn lies on a 6-fold site of Ti, with 6 O at 1.86 to 1.96 Å.", "atoms_as_element_x_y_z_spin": ["Mn 0.00 0.00 0.00 2.86", "O -1.32 -1.31 0.00 0.00", "O -0.81 0.94 1.43 0.04", "O 0.93 -0.82 1.43 0.04", "O 0.94 -0.82 -1.43 0.04", "O -0.82 0.94 -1.43 0.04", "O 1.38 1.39 0.00 0.85"]}, "spin_on_all_atoms_by_element": {"HSE06": {"Mn": 2.86, "O": 1.15, "Ti": -0.01}, "DD-PBE0": {"Mn": 2.76, "O": 1.25, "Ti": -0.01}, "r²SCAN": {"Mn": 2.73, "O": 1.29, "Ti": -0.02}, "PBEsol": {"Mn": 2.61, "O": 1.39, "Ti": 0.01}}, "isotopes": {"⁵⁵Mn": {"I": "5/2", "γ/2π_MHz/T": 10.529, "Q_barn": 0.33, "natural_abundance_percent": 100.0, "tests_on_radicals": {"with pure d spin": {"all_electron_a_in_HSE06_MHz": -291, "VASP's_error_percent": {"HSE06": -9, "r²SCAN": 13, "PBEsol": 0}}}}, "¹⁷O": {"I": "5/2", "γ/2π_MHz/T": -5.774, "Q_barn": -0.0256, "natural_abundance_percent": 0.038, "tests_on_radicals": {"with s-like spin": {"all_electron_a_in_HSE06_MHz": -275, "VASP's_error_percent": {"HSE06": 3, "r²SCAN": 15, "PBEsol": 6}}, "with pure p spin": {"all_electron_a_in_HSE06_MHz": -58.8, "VASP's_error_percent": {"HSE06": 5, "r²SCAN": 69, "PBEsol": 19}}, "VASP's_error_in_b_in_HSE06_percent": 2}}, "⁴⁷Ti": {"I": "5/2", "γ/2π_MHz/T": -2.404, "Q_barn": 0.302, "natural_abundance_percent": 7.44, "tests_on_radicals": {"with pure d spin": {"all_electron_a_in_HSE06_MHz": 54.8, "VASP's_error_percent": {"HSE06": 21, "r²SCAN": -7}}, "with s-like spin": {"all_electron_a_in_HSE06_MHz": -40.1, "VASP's_error_percent": {"HSE06": -18, "r²SCAN": 28, "PBEsol": -20}}, "VASP's_error_in_b_in_HSE06_percent": 6}}}, "about_the_shells": "No symmetry was imposed on the runs. The approximate point group has those of the crystal's operations that keep the nearby atoms within 0.07 Å (0.2 Å in a flexible network, if its bonds match), and the main spins and their couplings within 15%, in HSE06 or on a mesh if one was run. Spins and tensors are averaged over it, since the supercell and its k-point often have less symmetry than the defect. Where they split like nuclei by more than that, the group found is too low. A shell is the nuclei of one element that lie about as far from the defect's middle and whose principal values match within about 5% of the largest, by symmetry or by chance. Its values are their mean, and its place, neighbours and axis are those of one of them. Only the defect's own atoms, those with the most spin and the most strongly coupled are given, and none that lies nearly as close to the defect's image in the next cell. The values are for one frozen structure, whose spin can be gathered on fewer atoms than ESR finds. A real centre that hops or tunnels between like distortions shows their average, and one on another of the host's sites may differ.", "approximate_point_group": "C1", "shells": [{"nucleus": "⁵⁵Mn", "count": 1, "role": "the defect's own and the one with the most spin in HSE06", "place_Å": "0.00 0.00 0.00", "neighbours": "6 O at 1.86 to 1.96 Å", "spin_on_each_atom": {"HSE06": 2.864, "DD-PBE0": 2.76, "r²SCAN": 2.729, "PBEsol": 2.61}, "spin_in_its_sphere_in_HSE06": {"s": 0.013, "p": 0.023, "d": 2.833}, "isotropic_a_MHz": {"HSE06": -103, "DD-PBE0": -99.5, "r²SCAN": -90.1, "PBEsol": -91.5}, "core's_part_of_a_in_HSE06_MHz": -185, "axial_b_MHz": {"HSE06": 2.41, "DD-PBE0": 2.02, "r²SCAN": 1.5, "PBEsol": 1.62}, "principal_values_in_HSE06_MHz": [-107, -104, -98.1], "axis_of_b_in_HSE06": "-0.70 0.71 0.00", "quadrupole_coupling_eQVzz/h_MHz": {"HSE06": 16.6, "DD-PBE0": 10.3, "r²SCAN": 7.86, "PBEsol": -1.95}, "η_in_HSE06": 0.17}, {"nucleus": "¹⁷O", "count": 1, "place_Å": "1.38 1.39 0.00", "from_the_nearest_atom_with_the_most_spin_Å": 1.96, "neighbours": "1 Mn at 1.96 Å and 2 Ti at 2.19 Å", "spin_on_each_atom": {"HSE06": 0.854, "DD-PBE0": 0.762, "r²SCAN": 0.709, "PBEsol": 0.459}, "spin_in_its_sphere_in_HSE06": {"s": 0.012, "p": 0.679}, "isotropic_a_MHz": {"HSE06": -12.4, "DD-PBE0": -9.39, "r²SCAN": -21.5, "PBEsol": -3.8}, "core's_part_of_a_in_HSE06_MHz": 27.1, "axial_b_MHz": {"HSE06": -32.2, "DD-PBE0": -29.0, "r²SCAN": -27.0, "PBEsol": -17.3}, "principal_values_in_HSE06_MHz": [-76.8, 20.9, 18.6], "axis_of_b_in_HSE06": "0.71 -0.71 0.00", "quadrupole_coupling_eQVzz/h_MHz": {"HSE06": -12.8, "DD-PBE0": -10.7, "r²SCAN": -9.49, "PBEsol": -3.79}, "η_in_HSE06": 0.46}, {"nucleus": "¹⁷O", "count": 1, "place_Å": "-1.32 -1.31 0.00", "from_the_nearest_atom_with_the_most_spin_Å": 1.86, "neighbours": "1 Mn at 1.86 Å and 2 Ti at 1.95 to 1.96 Å", "spin_on_each_atom": {"HSE06": 0.0, "DD-PBE0": 0.015, "r²SCAN": 0.021, "PBEsol": 0.039}, "spin_in_its_sphere_in_HSE06": {"s": -0.002, "p": -0.012}, "isotropic_a_MHz": {"HSE06": 3.29, "DD-PBE0": 2.47, "r²SCAN": 1.17, "PBEsol": 1.73}, "core's_part_of_a_in_HSE06_MHz": -0.28, "axial_b_MHz": {"HSE06": 2.27, "DD-PBE0": 1.91, "r²SCAN": 1.7, "PBEsol": 1.45}, "principal_values_in_HSE06_MHz": [7.83, 1.76, 0.27], "axis_of_b_in_HSE06": "0.71 0.71 0.00", "quadrupole_coupling_eQVzz/h_MHz": {"HSE06": -4.51, "DD-PBE0": -4.11, "r²SCAN": -3.88, "PBEsol": -3.22}, "η_in_HSE06": 0.5}, {"nucleus": "¹⁷O", "count": 4, "place_Å": "-0.81 0.94 1.43", "from_the_nearest_atom_with_the_most_spin_Å": 1.89, "neighbours": "1 Mn at 1.89 Å and 2 Ti at 1.92 to 2.05 Å", "spin_on_each_atom": {"HSE06": 0.044, "DD-PBE0": 0.07, "r²SCAN": 0.075, "PBEsol": 0.086}, "spin_in_its_sphere_in_HSE06": {"p": 0.029}, "isotropic_a_MHz": {"HSE06": -1.05, "DD-PBE0": -1.06, "r²SCAN": -2.77, "PBEsol": -0.26}, "core's_part_of_a_in_HSE06_MHz": 1.37, "axial_b_MHz": {"HSE06": 3.09, "DD-PBE0": 3.07, "r²SCAN": 2.89, "PBEsol": 2.82}, "principal_values_in_HSE06_MHz": [-7.04, 5.12, -1.24], "quadrupole_coupling_eQVzz/h_MHz": {"HSE06": -3.83, "DD-PBE0": -3.48, "r²SCAN": -3.34, "PBEsol": -2.94}, "η_in_HSE06": 0.61}, {"nucleus": "¹⁷O", "count": 4, "place_Å": "3.74 0.97 -1.46", "from_the_nearest_atom_with_the_most_spin_Å": 4.13, "neighbours": "3 Ti at 1.94 to 1.99 Å", "spin_on_each_atom": {"HSE06": 0.022, "DD-PBE0": 0.027, "r²SCAN": 0.029, "PBEsol": 0.031}, "spin_in_its_sphere_in_HSE06": {"s": 0.001, "p": 0.019}, "isotropic_a_MHz": {"HSE06": -1.15, "DD-PBE0": -1.01, "r²SCAN": -1.43, "PBEsol": -0.71}, "core's_part_of_a_in_HSE06_MHz": 0.8, "axial_b_MHz": {"HSE06": -1.1, "DD-PBE0": -1.29, "r²SCAN": -1.37, "PBEsol": -1.3}, "principal_values_in_HSE06_MHz": [-3.35, -0.09, -0.01], "axis_of_b_in_HSE06": "0.89 0.20 -0.41", "quadrupole_coupling_eQVzz/h_MHz": {"HSE06": 1.77, "DD-PBE0": 1.47, "r²SCAN": 1.33, "PBEsol": 0.89}, "η_in_HSE06": 0.85}, {"nucleus": "⁴⁷Ti", "count": 2, "place_Å": "0.11 0.15 2.92", "from_the_nearest_atom_with_the_most_spin_Å": 2.92, "neighbours": "6 O at 1.91 to 2.07 Å", "spin_on_each_atom": {"HSE06": 0.001, "DD-PBE0": 0.001, "r²SCAN": 0.001, "PBEsol": 0.006}, "spin_in_its_sphere_in_HSE06": {"s": 0.002, "p": 0.001}, "isotropic_a_MHz": {"HSE06": -1.53, "DD-PBE0": -1.62, "r²SCAN": -1.69, "PBEsol": -1.82}, "core's_part_of_a_in_HSE06_MHz": -0.01, "axial_b_MHz": {"HSE06": -0.22, "DD-PBE0": -0.22, "r²SCAN": -0.22, "PBEsol": -0.23}, "principal_values_in_HSE06_MHz": [-1.97, -1.41, -1.21], "axis_of_b_in_HSE06": "-0.01 -0.01 1.00", "quadrupole_coupling_eQVzz/h_MHz": {"HSE06": -22.7, "DD-PBE0": -21.8, "r²SCAN": -21.8, "PBEsol": -19.7}, "η_in_HSE06": 0.11}, {"nucleus": "⁴⁷Ti", "count": 2, "place_Å": "2.47 2.47 1.56", "from_the_nearest_atom_with_the_most_spin_Å": 3.82, "neighbours": "6 O at 1.81 to 2.19 Å", "spin_on_each_atom": {"HSE06": -0.014, "DD-PBE0": -0.014, "r²SCAN": -0.015, "PBEsol": -0.01}, "spin_in_its_sphere_in_HSE06": {"s": -0.001, "p": -0.002, "d": -0.012}, "isotropic_a_MHz": {"HSE06": 0.6, "DD-PBE0": 0.52, "r²SCAN": 0.77, "PBEsol": 0.37}, "core's_part_of_a_in_HSE06_MHz": -0.17, "axial_b_MHz": {"HSE06": 0.03, "DD-PBE0": 0.04, "r²SCAN": 0.03, "PBEsol": 0.03}, "principal_values_in_HSE06_MHz": [0.66, 0.58, 0.55], "quadrupole_coupling_eQVzz/h_MHz": {"HSE06": 23.8, "DD-PBE0": 21.9, "r²SCAN": 21.4, "PBEsol": 17.2}, "η_in_HSE06": 1.0}], "agreement_between_methods": {"about": "Each is against HSE06. The overlap is 1 − Σ|s − s′|/Σ(|s| + |s′|) over all atoms, and is 1 where their spins are the same. The counts and the mean are over the shells above that have a principal value of 5 MHz or more in HSE06, and the mean is of the changes' sizes, in the principal value whose axis lies nearest to that of HSE06's largest.", "DD-PBE0": {"overlap_of_the_atoms'_spins": 0.95, "shells_with_the_same_sign_of_a": "4 of 4", "same_strongest_shell": true, "mean_change_in_the_largest_principal_value_percent": 11}, "r²SCAN": {"overlap_of_the_atoms'_spins": 0.93, "shells_with_the_same_sign_of_a": "4 of 4", "same_strongest_shell": true, "mean_change_in_the_largest_principal_value_percent": 22}, "PBEsol": {"overlap_of_the_atoms'_spins": 0.84, "shells_with_the_same_sign_of_a": "4 of 4", "same_strongest_shell": true, "mean_change_in_the_largest_principal_value_percent": 28}}, "host_crystal": {"space_group": "P4_2/mnm", "primitive_cell_Å": ["0.0000 0.0000 2.9532", "4.5962 0.0000 0.0000", "0.0000 4.5962 0.0000"], "supercell_matrix": [[3, 0, 2], [-3, 2, 0], [-3, 0, 2]], "nearest_image_Å": 12.8}, "run_times": ["a rough start in PBEsol or PBEsol+U, an HSE06 relaxation, and the couplings in HSE06 and then in the three other methods, in VASP (144 atoms): 10,656 s on 16 vCPUs (AMD EPYC)."]}